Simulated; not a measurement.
{"formula": "FeZn13", "space_group": "C2/m", "property": "optical response and colour of a metal", "method": {"name": "r²SCAN", "program": "dft", "known_error": "In our tests on 21 metals, its reflectance near 633 nm missed the measured one by 4 percentage points in the median, but by 19 to 28 in copper, TiN and AuAl₂, and in an earlier test by 38 in VN."}, "notes": ["The spectrum is that of independent particles, without local fields or spin–orbit coupling. The free electrons' damping isn't calculated, but taken as 0.1 eV. The transitions between bands are smeared by 0.1 eV, and their lifetimes, which would smooth peaks and dips, are left out.", "A reflectance is a flat surface's at normal incidence, and the colour is that of its mirror reflection in daylight. They and ε are means over polarisations. The film is free-standing and has that mean ε, and the sunlight is AM1.5G. The sphere is far smaller than the wavelength, and a value for a range is a mean over photon energy.", "These are the figures of the magnetic order that is given, and can change much with that order. The plasma energy and colour can be far off if the moments are false.", "The lowest plasmon is taken as the first energy at which ε₁ rises through zero with an ε₂ under 2, or under 5 if that zero is sharp. The strongest peak of energy loss can lie far higher. Over 8 eV ε₁ often grazes zero, so the plasmon can be many eV wide, and another zero could have counted. Its energy hasn't been tested against measurement.", "The remaining notes are on the crystal's structure and ground state.", "r²SCAN can give a metal moments that are too large, or that the real one lacks, and can choose the wrong order."], "caution": "The crystal's structure or ground state is in some doubt; see the notes after the results.", "structure": {"cell": {"a": 10.487, "b": 7.648, "c": 5.012, "beta": 100.87}, "sites": [["Fe", "2a", 0, 0, 0], ["Zn", "2c", 0, 0, 0.5], ["Zn", "4i", 0.2288, 0, 0.8844], ["Zn", "4i", 0.3841, 0, 0.5556], ["Zn", "8j", 0.0754, 0.2854, 0.8059], ["Zn", "8j", 0.1753, 0.184, 0.2992]], "relaxed_in": "r²SCAN", "starting_structure": "a measured one from the Crystallography Open Database"}, "values": {"unscreened_plasma_energy_of_free_electrons_eV": 4.99, "least_unscreened_plasma_energy_over_polarisations_eV": 4.6, "polarisation_of_plasmon_and_onset": "in the direction in which the crystal conducts best", "lowest_plasmon_eV": 12.74, "interband_onset_eV": null, "reflectance_percent": {"450 nm": 69, "550 nm": 68, "633 nm": 67, "650 nm": 67}, "permittivity_at_633_nm": {"ε1": -5.0, "ε2": 44}, "interband_ε2": {"0.5 eV": 59, "0.75 eV": 50, "1 eV": 48, "1.25 eV": 47, "1.5 eV": 44, "2 eV": 43, "3 eV": 22, "5 eV": 3.9}, "plasmonic_quality_−ε1/ε2_at_633_nm": 0.12, "colour_CIELAB": {"L*": 86, "a*": 0, "b*": -1, "C*": 1}, "sunlight_absorbed_by_an_opaque_piece_percent": 32, "daylight_through_a_10_nm_film_percent": 10, "width_of_hyperbolic_range_eV": 0.0, "absorption_of_a_small_sphere_in_water_um2_per_um3": {"400 to 700 nm": 7.8, "700 to 1350 nm": 3.0}, "mean_interband_ε2_from_800_to_2500_nm": 49}, "ground_state": {"method": "r²SCAN", "program": "dft", "energy_above_hull_meV_per_atom": 0, "magnetic_order": "ferromagnetic"}, "notes_on_the_results": {"notes": ["The free electrons' plasma energy is 4.99 eV (5.2 at 25° from c, 5.2 along b and 4.6 at 14° from a). The plasmon is given for light polarised in the direction in which the crystal conducts best. That polarisation's ε₁ first rises through zero at 0.99 eV, but with an ε₂ of 55 that is too damped to count as a plasmon. The lowest zero that is sharp, or has little loss, is the plasmon at 12.74 eV.", "For light polarised in the direction in which the crystal conducts best, the ε₂ of the transitions between bands is already over 1 at 0.3 eV, the lowest energy that is looked at, so no onset is given. A clear window, in which it stays under 1 just above the plasmon, is looked for only where the plasmon lies under 5 eV.", "The absorption of a small sphere of it in water has no strong, clear peak between 0.5 and 5 eV, but rises to 61 μm² per μm³ by 5 eV. The sphere's plasmon needs ε₁ near −3.5 and a small ε₂.", "From 1.10 eV to 1.92 eV, ε₁ is negative for one polarisation and positive for another, and that is the widest of several such stretches. But to count as hyperbolic it has to be larger in size than ε₂ in both, and no such range is 0.05 eV wide. Within that stretch it comes nearest at 1.68 eV, where ε is −5.6 + 46i nearly perpendicular to the ab plane and 5.6 + 45i at 7° from a.", "The remaining notes are on the crystal's structure and ground state.", "Learned potentials relaxed some other structures of this formula and put them higher, and DFT didn't calculate them, so one may still be lower."]}, "run_times": {"this_property": ["r²SCAN single point with independent-particle optics (14 atoms, 512 k-points, 67 empty bands, spin-polarised): 42 min on 16 vCPUs (AMD EPYC)."]}}